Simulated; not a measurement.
{"fragment": "Al(CH3CH(CH2)CH3)3", "formula": "AlC12H27", "covered_by": "Cl*, 10 in the cell, or 6.1 a nm²", "abbreviations": {"CH3CH(CH2)CH3": "isobutyl, C4H9"}, "face": "NiAl(110)", "about": "Part of a network of reactions for the thermal atomic layer deposition of NiAl on itself. The slab was cut from the crystal at rev-vdW-DF2's lattice (a = 2.881 Å), and is 6.2 Å thick, with its lowest 50% of atoms held and Al and Ni outermost. In rev-vdW-DF2 it had the lowest surface energy of 8 endings of 5 low-index faces that aren't polar, each in its smallest cell, at chemical potentials midway between those of the film's equilibria with its two neighbouring solids. In rev-vdW-DF2's tests of this slab with Cl, CO and an adatom, a finer k-mesh than the energies' moved an energy of adsorption by up to 0.02 eV (1.2%), a wider cell (where the site was the same) by 0.01 eV (1.1%), and more held layers by 0.04 eV (2.9%), where the percentages are of those energies' mean size.", "method": "Plane-wave PAW DFT in our DFT code. rev-vdW-DF2 made the structures and vibrations, from starts that learned potentials proposed, and r²SCAN+rVV10, optB88-vdW and RPBE are single points on those structures. optB88-vdW is close kin to rev-vdW-DF2, so their agreement shows little. RPBE has no dispersion, so it binds large fragments too weakly, to the slab and to each other. A star marks what is adsorbed. Energies are electronic, with no zero-point energy unless they say so. PET-MAD ran with D3 dispersion. The slab is Al56Ni56, with its lowest 56 atoms held, in a cell of 1.64 nm² by 27.5 Å, with a dipole correction. Its k-mesh is 2×2 shifted for structures and 3×3 for energies, which are extrapolated from a Gaussian smearing of 0.2 eV. Each energy had a search for lower electronic states. rev-vdW-DF2's also tested for a magnet, and the other methods have spin only where it found one. In a bond or a structure the slab's atoms are marked (s) and the layer's (l), and z is from the slab's highest atom under the layer alone. Atoms count as bonded within 1.22 times the sum of their covalent radii plus 0.1 Å, and hollows of different stacking aren't told apart. Wavenumbers are with the slab held still, so by the reduced mass the stretch of a bond to one of its atoms is too low, by up to about half where that atom is much the lighter. The layer is held still too, so the stretch of a heavy atom's bond to one of its light atoms can be several times too low. The layer's copies are spectators, and whatever the equation names is added to them. Every structure has that same count, which stay whole on the slab but are arranged anew, and its energy is taken against the layer alone, as its own search arranged it, which needn't be the lowest way. What is added can squeeze the spectators into the rest of a small cell, which can cost more than on a wide face at this coverage. Only a metal atom that is added, bare or in a complex, may bond to spectators, and not if one of its ligands is their like. Any other bond to one counts as another species, and so as another step. Whether such a layer would form, or last at a process's temperature, isn't tested here.", "the_layer_alone_in_rev-vdW-DF2": {"copies_by_their_bonds": {"Cl to 2 Al and 1 Ni": 5, "Cl to 1 Al and 1 Ni": 4, "Cl to 1 Al and 2 Ni": 1}}, "known_errors": ["Against 9 binding energies of H, O and small molecules on Ru, Rh and Ir, derived from measurements, the mean absolute error was 0.33 eV (29% of the mean size) in rev-vdW-DF2, 0.49 (43%) in r²SCAN+rVV10, 0.33 (29%) in optB88-vdW and 0.29 (25%) in RPBE. In rev-vdW-DF2, all of them were too strong. RPBE's error is mostly that of NH₃ and two alkanes, which it binds too weakly or not at all. In rev-vdW-DF2, 7 differences between them of over 0.2 eV (0.61 on average) were 25% off, and 100% had the right sign. So rev-vdW-DF2 missed our pass mark (0.2 eV and 25%, with differences under 50% off and 85% right in sign). Trends between faces are barely tested. No measured case had a halogen, a precursor or a large ligand, or was on Mo or a compound.", "In all 26 whole reactions that were checked against tabulated enthalpies (of metal halides, carbonyls and RuO₄), all four methods put the way from the gaseous precursor to the film too far uphill, by a mean 1.6 to 1.9 eV a molecule (47% to 57% of the mean size). Their spread doesn't show this error, and how it's shared among the steps is unknown.", "That check is of clean faces. Among spectators only two values were checked, water's binding among O on Ru and CO's barrier to burning among O on Rh (with 0.44 of a layer, against the measured 0.5), and the mean absolute error was 0.18 eV (20% of the mean size) in rev-vdW-DF2, 0.33 (37%) in r²SCAN+rVV10, 0.18 (21%) in optB88-vdW and 0.27 (30%) in RPBE. These are too few for a pass.", "A lower arrangement may exist. A fragment that is no step's reactant has seldom had such a start.", "Of 161 random states and tops on covered faces, a search twice as long from another seed found one lower by over 0.1 eV for 29 (18%), by 1.12 eV at most, and only a higher one for 25. It found one for 1 of the 2 that had none.", "In 14 random cases with no spin in the narrower cells, VASP's r²SCAN+rVV10 gave the saddles' heights over their two ends within 0.008 eV of this program's on average (1.0% of their mean size), and 0.04 eV at worst."], "search": "The learned potential PET-MAD relaxed 56 starts, and then 48 changes to the lowest. The starts brought the free molecule down onto the layer or into a hole in it, or took its poses from the clean face, so a lower form may lie behind a barrier. One more had DFT's state on the clean face, held while the spectators settled. Some were set aside, as it broke up (8 starts). Another learned potential relaxed the lowest again. DFT relaxed 7 of the proposed structures.", "reaction": "Al(CH3CH(CH2)CH3)3(g) → Al(CH3CH(CH2)CH3)3*", "its_energy_eV": {"covered": {"rev-vdW-DF2": -1.0, "r²SCAN+rVV10": -1.01, "optB88-vdW": -1.31, "RPBE": 1.08, "range": "2.39 eV, 217% of their mean size (0.31 eV without RPBE)", "signs": "differ, but only by RPBE's"}, "clean": {"rev-vdW-DF2": -1.25, "r²SCAN+rVV10": -1.38, "optB88-vdW": -1.36, "RPBE": 0.62}}, "rise_from_the_clean_face_eV": {"rev-vdW-DF2": 0.25, "r²SCAN+rVV10": 0.38, "optB88-vdW": 0.05, "RPBE": 0.46, "range": "0.41 eV, 144% of their mean size (0.33 eV without RPBE)", "signs": "agree"}, "entrance": "PET-MAD pressed the molecule through the layer onto the slab and lifted it off in several ways, and DFT relaxed only the highest point of the lowest one or two, with the height of its centre held and springs that keep its bonds from stretching far, which can raise it. A point whose layer then moved by over 0.8 Å is passed over, so the easiest way in may be lower. It lay 3.1 Å from the slab, and at -0.61 eV against the free molecule in rev-vdW-DF2. So no clear barrier over the gas was seen, but the potential may hide one further in. The layer moved by up to 0.7 Å in that relaxation, so a point further in may lie higher.", "in_rev-vdW-DF2": {"bonded": "no bond to the slab; Al to a spectator's Cl", "bonded_on_the_clean_face": "Al to 2 Al and 2 Ni; C to 1 Al", "bonds_to_the_slab_Å": "none, and the nearest contact is 2.11 Å", "own_bonds_Å": {"Al1–C2": 2.02, "C2–C5": 1.54, "C5–C7": 1.53, "C5–C11": 1.53, "Al1–C15": 2.01, "C15–C18": 1.53, "C18–C20": 1.53, "C18–C24": 1.53, "Al1–C28": 1.99, "C28–C31": 1.54, "C31–C33": 1.53, "C31–C37": 1.53}, "bader_charge_e": 0.11, "bader_charges_e": {"Al1": 2.25, "C2": -0.65, "C5": 0.09, "C7": 0.02, "C11": 0.02, "C15": -0.62, "C18": 0.07, "C20": 0.03, "C24": 0.01, "C28": -0.66, "C31": 0.09, "C33": 0.02, "C37": 0.02}, "work_function_eV": {"the_layer_alone": 5.05, "with_it": 5.03}, "wavenumbers_cm-1": "28 37 46 49 54 68 81 87 88 95 101 113 119 139 151 172 197 221 230 238 252 266 273 307 330 344 356 365 372 377 425 474 494 518 566 594 633 680 693 788 795 799 889 896 897 930 939 941 941 944 950 955 959 992 999 1003 1013 1104 1123 1151 1156 1160 1163 1171 1183 1187 1272 1280 1288 1293 1312 1318 1324 1344 1345 1347 1360 1364 1366 1378 1388 1426 1432 1433 1434 1436 1440 1444 1447 1450 1451 1454 1457 2541 2646 2807 2836 2859 2860 2876 2919 2925 2926 2929 2933 2935 2940 2953 2978 2985 2986 2991 2993 2994 2996 2999 3000 3005 3008 3011", "to_the_nearest_spectators_Å": ["Al1–Cl(l) 2.44", "H9–Cl(l) 2.78", "H17–Cl(l) 2.84"], "structure_Å": "Al1 0.00 0.00 3.82; C2 -0.70 -1.73 3.06; H3 0.07 -2.02 2.31; H4 -1.60 -1.40 2.49; C5 -1.08 -2.98 3.88; H6 -1.51 -3.74 3.20; C7 0.15 -3.62 4.53; H8 -0.13 -4.52 5.10; H9 0.90 -3.91 3.78; H10 0.63 -2.92 5.23; C11 -2.14 -2.65 4.93; H12 -2.44 -3.56 5.48; H13 -3.04 -2.22 4.48; H14 -1.75 -1.93 5.67; C15 -0.92 1.53 2.89; H16 -0.93 1.05 1.86; H17 -0.23 2.38 2.82; C18 -2.33 1.99 3.26; H19 -2.79 2.51 2.37; C20 -2.30 3.02 4.39; H21 -1.89 2.57 5.31; H22 -3.31 3.38 4.61; H23 -1.68 3.89 4.13; C24 -3.25 0.82 3.62; H25 -3.33 0.09 2.80; H26 -2.87 0.29 4.51; H27 -4.27 1.18 3.85; C28 0.57 0.21 5.72; H29 0.75 -0.79 6.15; H30 -0.38 0.56 6.20; C31 1.71 1.15 6.14; H32 1.63 1.31 7.23; C33 1.61 2.53 5.48; H34 0.63 2.99 5.66; H35 1.76 2.46 4.39; H36 2.38 3.21 5.87; C37 3.08 0.52 5.89; H38 3.89 1.18 6.25; H39 3.18 -0.44 6.40; H40 3.25 0.35 4.81; Cl(l) 1.99 0.22 2.43; Cl(l) 2.67 -3.18 1.76; Cl(l) -0.33 5.02 1.77"}, "notes": ["Al(CH3CH(CH2)CH3)3* is bound differently on the clean face (Al to 2 Al and 2 Ni; C to 1 Al), so the two faces' values are of unlike states."], "doubts": ["Some of these results are doubtful; see the notes after them."], "notes_on_the_results": {"doubts": ["In rev-vdW-DF2 1 of 7 starts of Al(CH3CH(CH2)CH3)3* didn't stay as they were. The lowest of those became Al(CH3CH(CH2)CH3)2* + CH3CH(CH2)CH3*, 0.07 eV below the given state, which may be short-lived.", "On PET-MAD 8 of 56 starts of Al(CH3CH(CH2)CH3)3* broke up, so it may split where it reaches the slab, as most of those starts put it in a ready hole in the layer. Its state is only the lowest that stayed whole.", "In rev-vdW-DF2 3 of 5 starts of Al(CH3CH(CH2)CH3)3* on the clean face didn't stay as they were. The lowest of those became Al(CH3CH(CH2)CH3)2* + CH3CH(CH2)CH3*, 0.05 eV below the given state, which may be short-lived."]}, "run_times": ["a search for a fragment's layers with the learned potential PET-MAD (134 atoms): 3,970 s on 16 vCPUs (Intel Xeon).", "anneals by molecular dynamics, and relaxations with a learned potential, and not DFT (122 atoms): 92 s on one shared H100.", "relaxations with a learned potential, and not DFT, 2 runs (122 to 162 atoms): 1 to 2 s each on one shared H100.", "rev-vdW-DF2 relaxation of a slab in our DFT code, 12 runs (122 to 162 atoms): 96 to 961 s each on 16 vCPUs (AMD EPYC, Intel Xeon).", "rev-vdW-DF2 single point on a slab in our DFT code, with a search for lower electronic states, 5 runs (122 to 162 atoms): 98 to 1,017 s each on 16 vCPUs (AMD EPYC, Intel Xeon).", "a search for a fragment's poses with the learned potential PET-MAD (152 atoms): 2,747 s on 16 vCPUs (AMD EPYC).", "a search for a fragment's poses among spectators with the learned potential PET-MAD (162 atoms): 1,728 s on 16 vCPUs (AMD EPYC).", "a search for spectators' places around a held fragment with the learned potential PET-MAD (162 atoms): 139 s on 16 vCPUs (AMD EPYC).", "r²SCAN+rVV10 single point on a slab in our DFT code, with a search for lower electronic states, 3 runs (122 to 162 atoms): 290 to 1,426 s each on 16 vCPUs (AMD EPYC, Intel Xeon).", "optB88-vdW single point on a slab in our DFT code, with a search for lower electronic states, 3 runs (122 to 162 atoms): 155 to 272 s each on 16 vCPUs (AMD EPYC, Intel Xeon).", "RPBE single point on a slab in our DFT code, with a search for lower electronic states, 3 runs (122 to 162 atoms): 99 to 144 s each on 16 vCPUs (AMD EPYC, Intel Xeon).", "rev-vdW-DF2 force constants of an adsorbate by finite differences in our DFT code, 7 runs (162 atoms): 1,018 to 2,572 s each on 16 vCPUs (AMD EPYC, Intel Xeon).", "rev-vdW-DF2 relaxation with a molecule's height held in our DFT code, with the learned potential PET-MAD choosing the steps (162 atoms): 878 s on 16 vCPUs (Intel Xeon)."]}